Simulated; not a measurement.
{"formula": "SnGe2O6", "space_group": "C2/c", "property": "spin–orbit splittings at the band edges", "method": {"name": "r²SCAN with spin–orbit coupling", "program": "dft", "known_error": "In our tests on 11 semiconductors with no atom heavier than tellurium, r²SCAN's split-off energies were typically 5% under the measured ones (in Carrier and Wei, arXiv:cond-mat/0403409), while its gaps are usually too narrow, and its spin splittings have had only one test against measurement (Sakano et al., arXiv:1205.3005)."}, "notes": ["The bands, and so the gap, were made self-consistent with spin–orbit coupling, with no atom moved.", "The crystal has an inversion, which with time reversal keeps every level twofold, so no band's spins are split.", "Coordinates of k are in the reciprocal axes of the conventional cell.", "The remaining notes are on the crystal's structure and ground state.", "The gap in r²SCAN is typically 20 to 30% too narrow, by our tests."], "values": {"r²SCAN_gap_without_the_coupling_eV": 3.06, "r²SCAN_gap_with_the_coupling_eV": 3.06, "valence_top_at": "zone-boundary point k = (1, 0, 0)", "conduction_bottom_at": "Γ", "valence_spin_splitting_meV": 0, "valence_spin_splitting_coefficient_α_eV_Å": 0, "conduction_spin_splitting_meV": 0, "conduction_spin_splitting_coefficient_α_eV_Å": 0}, "structure": {"cell": {"a": 9.994, "b": 9.06, "c": 5.605, "beta": 109.53}, "sites": [["Sn", "4e", 0, 0.1014, 0.25], ["Ge", "8f", 0.1979, 0.4127, 0.2429], ["O", "8f", 0.1125, 0.07, 0.6367], ["O", "8f", 0.1306, 0.4908, 0.4617], ["O", "8f", 0.1507, 0.2291, 0.2036]], "relaxed_in": "r²SCAN", "starting_structure": "a calculated one from the Materials Project"}, "ground_state": {"method": "r²SCAN", "program": "dft", "energy_above_hull_meV_per_atom": 78, "magnetic_order": "none"}, "notes_on_the_results": {"notes": ["Without the coupling, neither edge is a threefold level that lies clear of the other bands, so no split-off energy is given."]}, "run_times": {"this_property": ["r²SCAN+SOC single point with band energies (18 atoms, 36 k-points, with a search for the band edges over many further k-points): 11 s on 16 vCPUs (AMD EPYC)."]}}